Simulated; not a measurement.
{"formula": "C14H11NO4S", "space_group": "P-1", "property": "orbital make-up of the electronic states", "method": {"name": "r²SCAN+rVV10, with Löwdin's projections of the states", "program": "our DFT code", "known_error": "In our tests on 61 crystals, our DFT code and VASP agreed within 0.05 eV on a centre and 1 point on a share nine times in ten, but another choice of orbitals often changes a share by 10 to 60% of itself, and typically moves a centre by 0.1 eV, or by 0.3 for an early metal's d and 0.7 for a metal's p."}, "notes": ["Our DFT code projects the states on free atoms' orbitals, made orthogonal by Löwdin's method, and our own script averages over energy, so counts and shares are approximate.", "A shell's centre is the mean energy of the middle 80% of its filled states, over all its element's atoms, and its marks are the means around their 10% and 90% points. Its count includes its share of the bonds, so a formally empty shell has one too.", "Energies are from the valence-band top, and states are counted down to −12 eV. A shell may have gaps between its marks, so its centre is a mean and needn't be a level. Weight in a distant band can pull a mark far out, and the centre too.", "The shares of the highest filled and the lowest empty state are means over any states that are degenerate with them. Those within 0.3 eV can differ, since a flatter band nearby can outweigh that state.", "The rest of the states lies in shells that aren't named, such as most elements' outer s, or in no orbital, as between the atoms.", "The remaining notes are on the crystal's structure and ground state.", "In a crystal of molecules, the gap in r²SCAN+rVV10 was typically 35 to 45% narrower than by G₀W₀ in our tests."], "caution": "Some of these results are doubtful; see the notes after them.", "values": {"filled_shells": {"C 2p": {"electrons_per_atom": 2.7, "centre_eV": -5.12, "lower_mark_eV": -9.7, "upper_mark_eV": -1.4}, "H 1s": {"electrons_per_atom": 0.7, "centre_eV": -5.79, "lower_mark_eV": -9.9, "upper_mark_eV": -3.1}, "O 2p": {"electrons_per_atom": 4.4, "centre_eV": -4.37, "lower_mark_eV": -8.0, "upper_mark_eV": -1.8}, "N 2p": {"electrons_per_atom": 3.6, "centre_eV": -3.82, "lower_mark_eV": -9.4, "upper_mark_eV": -1.5}, "S 3p": {"electrons_per_atom": 1.6, "centre_eV": -7.75, "lower_mark_eV": -10.7, "upper_mark_eV": -4.6}}, "shares_within_0.3_eV_of_the_valence_band_top_percent": {"C 2p": 66, "O 2p": 28, "H 1s": 3, "the rest": 2}, "shares_within_0.3_eV_of_the_conduction_band_bottom_percent": {"C 2p": 71, "N 2p": 11, "O 2p": 10, "S 3p": 3, "the rest": 4}, "shares_of_the_highest_filled_state_percent": {"C 2p": 62, "O 2p": 32, "H 1s": 4, "the rest": 2}, "shares_of_the_lowest_empty_state_percent": {"C 2p": 71, "N 2p": 11, "O 2p": 10, "S 3p": 3, "the rest": 5}}, "structure": {"cell": {"a": 8.144, "b": 8.648, "c": 10.074, "alpha": 99.34, "beta": 93.1, "gamma": 115.25}, "sites": [["C", "2i", 0.0206, 0.2277, 0.0395], ["C", "2i", 0.0185, 0.5309, 0.8298], ["C", "2i", 0.0289, 0.2819, 0.4694], ["C", "2i", 0.0546, 0.8924, 0.3578], ["C", "2i", 0.0901, 0.691, 0.9213], ["C", "2i", 0.1051, 0.8349, 0.4681], ["C", "2i", 0.1287, 0.1647, 0.6889], ["C", "2i", 0.166, 0.5525, 0.2257], ["C", "2i", 0.202, 0.3102, 0.0976], ["C", "2i", 0.2132, 0.3398, 0.5173], ["C", "2i", 0.2598, 0.2804, 0.6255], ["C", "2i", 0.274, 0.4692, 0.1895], ["C", "2i", 0.3467, 0.8493, 0.6214], ["C", "2i", 0.4672, 0.5215, 0.2373], ["H", "2i", 0.0081, 0.6726, 0.6159], ["H", "2i", 0.0365, 0.894, 0.0345], ["H", "2i", 0.1082, 0.4713, 0.8022], ["H", "2i", 0.1607, 0.9828, 0.3105], ["H", "2i", 0.1721, 0.1211, 0.7731], ["H", "2i", 0.2246, 0.6778, 0.2955], ["H", "2i", 0.2334, 0.7532, 0.9649], ["H", "2i", 0.2948, 0.7074, 0.6064], ["H", "2i", 0.3021, 0.8973, 0.7131], ["H", "2i", 0.3195, 0.4312, 0.4707], ["H", "2i", 0.4952, 0.911, 0.6318], ["O", "2i", 0.2875, 0.8982, 0.506], ["O", "2i", 0.343, 0.0935, 0.1381], ["O", "2i", 0.4367, 0.2453, 0.9492], ["O", "2i", 0.4465, 0.3329, 0.6704], ["N", "2i", 0.4602, 0.5799, 0.8093], ["S", "2i", 0.3826, 0.2473, 0.0829]], "relaxed_in": "r²SCAN+rVV10", "starting_structure": "a measured one from the Crystallography Open Database"}, "ground_state": {"method": "r²SCAN+rVV10", "program": "our DFT code", "energy_above_hull_meV_per_atom": 287, "magnetic_order": "none"}, "notes_on_the_results": {"notes": ["What a shell has below the lowest energy that is counted, as in the 2s bands of N, O and F, is left out, so its count can be short. That limit may run through a band here, so the marks and centres of S 3p may depend on it.", "The remaining notes are on the crystal's structure and ground state.", "Its volume ends 5% smaller than in the measured structure from which it began. The calculation leaves out thermal and zero-point expansion."]}, "run_times": {"this_property": ["Our DFT code, r²SCAN+rVV10 single point with density of states (62 atoms, 48 k-points, 384-point k-mesh for the density of states): 6.0 min on 16 vCPUs (Intel Xeon)."]}}